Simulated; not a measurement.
{"material": "PbSnO₃/BiLuO₃ on BiLuO₃(001)", "family": "junctions of perovskite oxides", "design": {"substrate": "BiLuO3", "face": "001", "first": "PbSnO3", "second": "BiLuO3"}, "junction": "PbSnO₃/BiLuO₃ on BiLuO₃(001)", "structure": "perovskite", "substrate": "BiLuO₃", "face": "(001)", "method": {"program": "dft", "version": "0.2.0 for most permittivities and relaxations of superlattices", "settings": "PAW at 520 eV. Each layer is relaxed in r²SCAN as a strained bulk crystal. Its band edges are those of a dielectric-dependent hybrid, which is PBE0 with its share of exact exchange set once to the inverse of the layer's electronic permittivity in r²SCAN. r²SCAN adds the shifts from a finer k-mesh and from spin–orbit coupling. The potentials at the atoms of an r²SCAN superlattice line up the two layers, whose middles are held while the interfaces relax, and the barriers are the mean of its two interfaces'."}, "check_against_measurements": {"summary": "The barrier for holes was compared with five measured junctions (Schafranek et al., 2011; Treske et al., 2015; Baniecki et al., 2017; Kim et al., 2019; Hoffmann et al., 2026), which are too few for a verdict. Two of the five are photoemission values that their authors think 0.3 and 0.4 eV too small, and two more junctions were left out since laboratories disagree. Its mean error was 0.58 eV in a value, more than the measured values' mean size of 0.34 eV, and 0.43 eV in a change between two junctions, which beats predicting no change (0.73 eV) only through one of the five. Two barriers calculated as 1.1 eV were measured as 0.16 and 0.30 eV, and one calculated as −0.54 eV as 0.15 eV. HSE06, which hadn't been chosen beforehand, did better on the same five, with 0.37 eV in a value and 0.16 eV in a change. The barrier for electrons did worse than predicting no change, with a mean error of 1.2 eV on six junctions, whose values were derived from valence offsets and gaps, or from tunnelling fits that their authors call underestimates (Kim et al., 2017 and 2019; Cho et al., 2021). Alloys and the gaps are unchecked.", "properties": {"barrier for holes": {"bar": "missed, with too few cases, an error in a change of 0.43 eV, against a bar of 0.35 and 0.73 for predicting no change, and an error in a value of 0.58 eV, against a bar of 0.17", "least_change_taken_as_resolved": "0.75 eV"}}, "failed": {"barrier for electrons": "an error in a change of 0.83 eV, against a bar of 0.13 and 0.27 for predicting no change"}}, "warnings": "An alloy is one small ordered cell, the interfaces are undoped, and the atoms don't vibrate. Whether a layer could be grown, or would relax its strain, separate or take another structure, is untested. Each bulk layer keeps a centre of inversion, so a ferroelectric is calculated unpolarised. The superlattice's free planes can polarise. In five junctions with a titanate, barring their moves in the plane changed the r²SCAN line-up by up to 0.05 eV. Relaxed in the DFT code's r²SCAN, eleven alloys' lattice constants lay from 0.1% below to 0.8% above the interpolated ones, so an alloy's strains can be out by that much. Two B cations in equal amounts are in rock-salt order, whose gap may be far from a random alloy's. The layers share an AO plane at one interface and a BO₂ plane at the other, and the barriers are the mean of the two. Those planes leave no charge even where the cations' valences differ, so any electron gas is left out.", "definitions": "The barrier for electrons is the second layer's conduction edge less the first's, and that for holes is the first's valence edge less the second's. Of the four methods, the last is the result, and the only one that the check against measurements speaks of. The substrate only sets the lattice in the plane. Strain is positive under tension, against a lattice that in an alloy is interpolated linearly between calculated ones.", "barriers_from_the_first_layer_into_the_second_eV": {"r²SCAN": {"electrons": 1.406, "holes": -0.301}, "HSE06": {"electrons": 1.453, "holes": -0.386}, "dielectric-dependent hybrid": {"electrons": 1.49, "holes": -0.32}, "that hybrid with spin–orbit coupling": {"electrons": 0.986, "holes": -0.327}}, "calculated_alignment": "staggered (type II)", "layers": [{"material": "PbSnO₃", "is_an_ordered_model_of_an_alloy": false, "strains_along_the_cell_vectors_in_the_plane_percent": [2.17, 2.17], "principal_strains_in_the_plane_percent": [2.17, 2.17], "strain_along_the_growth_percent": -2.08, "mean_bonds_A": {"Sn–O": 2.084}, "mean_B_O_B_angles_degrees": {"in the plane": 161.3, "across the plane": 156.9}, "electronic_permittivity_r2scan": 5.61, "share_of_exact_exchange": 0.178, "orbitals_of_the_edges_r2scan": {"valence": {"O 2p": 0.754, "Pb 6s": 0.239}, "conduction": {"O 2s": 0.116, "O 2p": 0.299, "Sn 5s": 0.538, "Pb 6s": 0.044}}, "gap_eV": {"r²SCAN": 2.099, "HSE06": 2.762, "dielectric-dependent hybrid": 2.908, "that hybrid with spin–orbit coupling": 2.898}, "structure_before_relaxing_A": {"symbols": ["O", "O", "O", "O", "O", "O", "O", "O", "O", "O", "O", "O", "Sn", "Sn", "Sn", "Sn", "Pb", "Pb", "Pb", "Pb"], "cell": [[5.884, 0.0, 0.0], [0.0, 5.884, 0.0], [0.0, 0.0, 8.039748]], "positions": [[1.3239, 1.6181, -0.201005], [4.2659, 1.3239, 0.201005], [1.6181, 4.5601, -0.201005], [4.5601, 4.2659, 0.201005], [0.294184, 0.0, 2.009937], [2.647816, 2.942, 2.009937], [1.3239, 1.6181, 4.220879], [4.2659, 1.3239, 3.818869], [1.6181, 4.5601, 4.220879], [4.5601, 4.2659, 3.818869], [-0.294184, 0.0, 6.029811], [3.236184, 2.942, 6.029811], [0.0, 0.0, 0.0], [2.942, 2.942, 0.0], [0.0, 0.0, 4.019874], [2.942, 2.942, 4.019874], [2.942, 0.0, 2.009937], [0.0, 2.942, 2.009937], [2.942, 0.0, 6.029811], [0.0, 2.942, 6.029811]]}, "structure_after_relaxing_A": {"symbols": ["O", "O", "O", "O", "O", "O", "O", "O", "O", "O", "O", "O", "Sn", "Sn", "Sn", "Sn", "Pb", "Pb", "Pb", "Pb"], "cell": [[5.884, 0.0, 0.0], [0.0, 5.884, 0.0], [0.0, 0.0, 7.974777]], "positions": [[1.468639, 1.473142, 7.633184], [4.410639, 1.468858, 0.341593], [1.473361, 4.415142, 7.633184], [4.415361, 4.410858, 0.341593], [0.407852, 0.004885, 1.993694], [2.534148, 2.946885, 1.993694], [1.468639, 1.473142, 4.328981], [4.410639, 1.468858, 3.645795], [1.473361, 4.415142, 4.328981], [4.415361, 4.410858, 3.645795], [5.476148, -0.004885, 5.981083], [3.349852, 2.937115, 5.981083], [0.0, -0.0, -0.0], [2.942, 2.942, -0.0], [0.0, 0.0, 3.987388], [2.942, 2.942, 3.987388], [3.051338, -0.006228, 1.993694], [-0.109338, 2.935772, 1.993694], [2.832662, 0.006228, 5.981083], [0.109338, 2.948228, 5.981083]]}}, {"material": "BiLuO₃", "is_an_ordered_model_of_an_alloy": false, "strains_along_the_cell_vectors_in_the_plane_percent": [0.0, 0.0], "principal_strains_in_the_plane_percent": [0.0, 0.0], "strain_along_the_growth_percent": -0.39, "mean_bonds_A": {"Lu–O": 2.231}, "mean_B_O_B_angles_degrees": {"in the plane": 138.1, "across the plane": 135.5}, "electronic_permittivity_r2scan": 5.44, "share_of_exact_exchange": 0.184, "orbitals_of_the_edges_r2scan": {"valence": {"O 2p": 0.77, "Lu 4f": 0.031, "Bi 6s": 0.181, "Bi 6p": 0.014}, "conduction": {"O 2s": 0.154, "O 2p": 0.152, "Lu 5s": 0.006, "Lu 6s": 0.025, "Lu 5d": 0.136, "Bi 6p": 0.526}}, "gap_eV": {"r²SCAN": 3.204, "HSE06": 3.828, "dielectric-dependent hybrid": 4.078, "that hybrid with spin–orbit coupling": 3.557}, "structure_before_relaxing_A": {"symbols": ["O", "O", "O", "O", "O", "O", "O", "O", "O", "O", "O", "O", "Lu", "Lu", "Lu", "Lu", "Bi", "Bi", "Bi", "Bi"], "cell": [[5.884, 0.0, 0.0], [0.0, 5.884, 0.0], [0.0, 0.0, 8.321]], "positions": [[1.3239, 1.6181, -0.208031], [4.2659, 1.3239, 0.208031], [1.6181, 4.5601, -0.208031], [4.5601, 4.2659, 0.208031], [0.294192, 0.0, 2.08025], [2.647808, 2.942, 2.08025], [1.3239, 1.6181, 4.368531], [4.2659, 1.3239, 3.952469], [1.6181, 4.5601, 4.368531], [4.5601, 4.2659, 3.952469], [-0.294192, 0.0, 6.24075], [3.236192, 2.942, 6.24075], [0.0, 0.0, 0.0], [2.942, 2.942, 0.0], [0.0, 0.0, 4.1605], [2.942, 2.942, 4.1605], [2.942, 0.0, 2.08025], [0.0, 2.942, 2.08025], [2.942, 0.0, 6.24075], [0.0, 2.942, 6.24075]]}, "structure_after_relaxing_A": {"symbols": ["O", "O", "O", "O", "O", "O", "O", "O", "O", "O", "O", "O", "Lu", "Lu", "Lu", "Lu", "Bi", "Bi", "Bi", "Bi"], "cell": [[5.884, 0.0, 0.0], [0.0, 5.884, 0.0], [0.0, 0.0, 8.288197]], "positions": [[1.035536, 1.873154, 7.754596], [3.977536, 1.068846, 0.533601], [1.906464, 4.815154, 7.754596], [4.848464, 4.010846, 0.533601], [0.813407, 0.237517, 2.072049], [2.128593, 3.179517, 2.072049], [1.035536, 1.873154, 4.6777], [3.977536, 1.068846, 3.610497], [1.906464, 4.815154, 4.6777], [4.848464, 4.010846, 3.610497], [5.070593, -0.237517, 6.216148], [3.755407, 2.704483, 6.216148], [0.0, 0.0, -0.0], [2.942, 2.942, -0.0], [-0.0, 0.0, 4.144099], [2.942, 2.942, 4.144099], [2.991926, -0.191477, 2.072049], [-0.049926, 2.750523, 2.072049], [2.892074, 0.191477, 6.216148], [0.049926, 3.133477, 6.216148]]}}], "superlattice": {"thicknesses_A": {"BiLuO₃": 22.8, "PbSnO₃": 25.9}, "atoms_held": [1, 3, 6, 8, 11, 14, 17, 20, 23, 26, 29, 31, 34, 36, 39, 42, 45, 48, 51, 53, 56, 59, 63, 66, 70, 73, 76, 79, 82, 85, 89, 92, 95, 98, 102, 105, 108, 111, 115, 118], "structure_before_relaxing_A": {"symbols": ["O", "O", "O", "O", "O", "O", "O", "O", "O", "O", "O", "O", "O", "O", "O", "O", "O", "O", "O", "O", "O", "O", "O", "O", "O", "O", "O", "O", "O", "O", "O", "O", "O", "Lu", "Lu", "Lu", "Lu", "Lu", "Lu", "Lu", "Lu", "Lu", "Lu", "Lu", "Bi", "Bi", "Bi", "Bi", "Bi", "Bi", "Bi", "Bi", "Bi", "Bi", "Bi", "O", "O", "O", "O", "O", "O", "O", "O", "O", "O", "O", "O", "O", "O", "O", "O", "O", "O", "O", "O", "O", "O", "O", "O", "O", "O", "O", "O", "O", "O", "O", "O", "O", "O", "O", "O", "O", "O", "O", "Sn", "Sn", "Sn", "Sn", "Sn", "Sn", "Sn", "Sn", "Sn", "Sn", "Sn", "Sn", "Sn", "Pb", "Pb", "Pb", "Pb", "Pb", "Pb", "Pb", "Pb", "Pb", "Pb", "Pb", "Pb", "Pb"], "cell": [[5.884, 0.0, 0.0], [0.0, 5.884, 0.0], [0.0, 0.0, 48.710567]], "positions": [[1.035536, 1.873154, 48.176966], [1.035536, 1.873154, 7.754596], [1.035536, 1.873154, 16.042793], [3.977536, 1.068846, 8.821798], [3.977536, 1.068846, 17.109995], [1.906464, 4.815154, 48.176966], [1.906464, 4.815154, 7.754596], [1.906464, 4.815154, 16.042793], [4.848464, 4.010846, 8.821798], [4.848464, 4.010846, 17.109995], [0.813407, 0.237517, 2.072049], [0.813407, 0.237517, 10.360246], [0.813407, 0.237517, 18.648443], [2.128593, 3.179517, 2.072049], [2.128593, 3.179517, 10.360246], [2.128593, 3.179517, 18.648443], [1.035536, 1.873154, 4.6777], [1.035536, 1.873154, 12.965897], [1.035536, 1.873154, 21.254094], [3.977536, 1.068846, 3.610497], [3.977536, 1.068846, 11.898694], [3.977536, 1.068846, 20.186891], [1.906464, 4.815154, 4.6777], [1.906464, 4.815154, 12.965897], [1.906464, 4.815154, 21.254094], [4.848464, 4.010846, 3.610497], [4.848464, 4.010846, 11.898694], [4.848464, 4.010846, 20.186891], [5.070593, 5.646483, 6.216148], [5.070593, 5.646483, 14.504345], [3.755407, 2.704483, 6.216148], [3.755407, 2.704483, 14.504345], [3.755407, 2.704483, 22.792542], [0.0, 0.0, -0.0], [0.0, 0.0, 8.288197], [0.0, 0.0, 16.576394], [2.942, 2.942, 8.288197], [2.942, 2.942, 16.576394], [0.0, 0.0, 4.144099], [0.0, 0.0, 12.432296], [0.0, 0.0, 20.720493], [2.942, 2.942, 4.144099], [2.942, 2.942, 12.432296], [2.942, 2.942, 20.720493], [2.991926, 5.692523, 2.072049], [2.991926, 5.692523, 10.360246], [2.991926, 5.692523, 18.648443], [5.834074, 2.750523, 2.072049], [5.834074, 2.750523, 10.360246], [5.834074, 2.750523, 18.648443], [2.892074, 0.191477, 6.216148], [2.892074, 0.191477, 14.504345], [0.049926, 3.133477, 6.216148], [0.049926, 3.133477, 14.504345], [0.049926, 3.133477, 22.792542], [1.468639, 1.473142, 24.444643], [1.468639, 1.473142, 32.41942], [1.468639, 1.473142, 40.394197], [4.410639, 1.468858, 25.127829], [4.410639, 1.468858, 33.102606], [4.410639, 1.468858, 41.077383], [4.410639, 1.468858, 0.341593], [1.473361, 4.415142, 24.444643], [1.473361, 4.415142, 32.41942], [1.473361, 4.415142, 40.394197], [4.415361, 4.410858, 25.127829], [4.415361, 4.410858, 33.102606], [4.415361, 4.410858, 41.077383], [4.415361, 4.410858, 0.341593], [0.407852, 0.004885, 26.77993], [0.407852, 0.004885, 34.754707], [0.407852, 0.004885, 42.729484], [2.534148, 2.946885, 26.77993], [2.534148, 2.946885, 34.754707], [2.534148, 2.946885, 42.729484], [1.468639, 1.473142, 29.115217], [1.468639, 1.473142, 37.089994], [1.468639, 1.473142, 45.064771], [4.410639, 1.468858, 28.432031], [4.410639, 1.468858, 36.406808], [4.410639, 1.468858, 44.381585], [1.473361, 4.415142, 29.115217], [1.473361, 4.415142, 37.089994], [1.473361, 4.415142, 45.064771], [4.415361, 4.410858, 28.432031], [4.415361, 4.410858, 36.406808], [4.415361, 4.410858, 44.381585], [5.476148, 5.879115, 22.792542], [5.476148, 5.879115, 30.767319], [5.476148, 5.879115, 38.742096], [5.476148, 5.879115, 46.716873], [3.349852, 2.937115, 30.767319], [3.349852, 2.937115, 38.742096], [3.349852, 2.937115, 46.716873], [0.0, 0.0, 24.786236], [0.0, 0.0, 32.761013], [0.0, 0.0, 40.73579], [2.942, 2.942, 24.786236], [2.942, 2.942, 32.761013], [2.942, 2.942, 40.73579], [2.942, 2.942, 0.0], [0.0, 0.0, 28.773624], [0.0, 0.0, 36.748401], [0.0, 0.0, 44.723178], [2.942, 2.942, 28.773624], [2.942, 2.942, 36.748401], [2.942, 2.942, 44.723178], [3.051338, 5.877772, 26.77993], [3.051338, 5.877772, 34.754707], [3.051338, 5.877772, 42.729484], [5.774662, 2.935772, 26.77993], [5.774662, 2.935772, 34.754707], [5.774662, 2.935772, 42.729484], [2.832662, 0.006228, 22.792542], [2.832662, 0.006228, 30.767319], [2.832662, 0.006228, 38.742096], [2.832662, 0.006228, 46.716873], [0.109338, 2.948228, 30.767319], [0.109338, 2.948228, 38.742096], [0.109338, 2.948228, 46.716873]]}, "structure_after_relaxing_A": {"symbols": ["O", "O", "O", "O", "O", "O", "O", "O", "O", "O", "O", "O", "O", "O", "O", "O", "O", "O", "O", "O", "O", "O", "O", "O", "O", "O", "O", "O", "O", "O", "O", "O", "O", "Lu", "Lu", "Lu", "Lu", "Lu", "Lu", "Lu", "Lu", "Lu", "Lu", "Lu", "Bi", "Bi", "Bi", "Bi", "Bi", "Bi", "Bi", "Bi", "Bi", "Bi", "Bi", "O", "O", "O", "O", "O", "O", "O", "O", "O", "O", "O", "O", "O", "O", "O", "O", "O", "O", "O", "O", "O", "O", "O", "O", "O", "O", "O", "O", "O", "O", "O", "O", "O", "O", "O", "O", "O", "O", "O", "Sn", "Sn", "Sn", "Sn", "Sn", "Sn", "Sn", "Sn", "Sn", "Sn", "Sn", "Sn", "Sn", "Pb", "Pb", "Pb", "Pb", "Pb", "Pb", "Pb", "Pb", "Pb", "Pb", "Pb", "Pb", "Pb"], "cell": [[5.884, 0.0, 0.0], [0.0, 5.884, 0.0], [0.0, 0.0, 48.710567]], "positions": [[1.15962, 1.861069, 48.527726], [1.035536, 1.873154, 7.754596], [1.031718, 1.872999, 16.037279], [3.977536, 1.068846, 8.821798], [3.956581, 1.059717, 17.092427], [1.887139, 4.74266, 48.572296], [1.906464, 4.815154, 7.754596], [1.904453, 4.819069, 16.047161], [4.848464, 4.010846, 8.821798], [4.82961, 4.027199, 17.153046], [0.750757, 0.266005, 2.142649], [0.813407, 0.237517, 10.360246], [0.805814, 0.239594, 18.629885], [2.221199, 3.156709, 2.094805], [2.128593, 3.179517, 10.360246], [2.120853, 3.191789, 18.62599], [1.048458, 1.870476, 4.678846], [1.035536, 1.873154, 12.965897], [1.013344, 1.864193, 21.121124], [4.042736, 1.103542, 3.583378], [3.977536, 1.068846, 11.898694], [3.902834, 1.012871, 20.197184], [1.935973, 4.824112, 4.660087], [1.906464, 4.815154, 12.965897], [1.581425, 4.574428, 21.310159], [4.864119, 3.994371, 3.646123], [4.848464, 4.010846, 11.898694], [4.825175, 3.974154, 20.302444], [5.053408, 5.643938, 6.240179], [5.070593, 5.646483, 14.504345], [3.772915, 2.693458, 6.234763], [3.755407, 2.704483, 14.504345], [3.46029, 2.864923, 22.822308], [0.021338, -0.055763, 0.070013], [0.0, 0.0, 8.288197], [-0.008511, 0.001669, 16.571051], [2.942, 2.942, 8.288197], [2.943891, 2.942751, 16.572198], [-0.022323, -0.014962, 4.181691], [0.0, 0.0, 12.432296], [-0.037795, 0.045692, 20.696577], [2.97996, 2.935938, 4.168709], [2.942, 2.942, 12.432296], [2.908571, 2.900659, 20.72759], [2.934908, 5.695507, 2.043295], [2.991926, 5.692523, 10.360246], [2.975036, 5.680041, 18.596604], [5.815808, 2.690955, 2.071114], [5.834074, 2.750523, 10.360246], [5.855716, 2.764486, 18.706456], [2.882603, 0.193518, 6.222253], [2.892074, 0.191477, 14.504345], [0.059507, 3.128972, 6.207019], [0.049926, 3.133477, 14.504345], [0.165312, 3.318478, 22.64463], [1.358558, 1.559164, 24.387596], [1.468639, 1.473142, 32.41942], [1.467639, 1.489557, 40.41087], [4.301896, 1.374884, 25.160688], [4.410639, 1.468858, 33.102606], [4.460329, 1.533647, 41.048249], [4.022862, 1.250395, 0.548121], [1.490134, 4.435716, 24.389154], [1.473361, 4.415142, 32.41942], [1.479436, 4.434949, 40.40841], [4.450233, 4.363917, 25.174833], [4.415361, 4.410858, 33.102606], [4.377525, 4.470481, 41.049267], [4.623579, 4.068787, 0.565742], [0.387884, -0.149438, 26.770468], [0.407852, 0.004885, 34.754707], [0.370355, 0.167881, 42.722857], [2.529981, 2.842302, 26.769275], [2.534148, 2.946885, 34.754707], [2.585252, 3.129373, 42.726983], [1.47999, 1.445002, 29.096218], [1.468639, 1.473142, 37.089994], [1.434163, 1.559683, 45.000897], [4.358118, 1.4055, 28.460343], [4.410639, 1.468858, 36.406808], [4.464045, 1.564853, 44.418243], [1.450973, 4.38344, 29.091837], [1.473361, 4.415142, 37.089994], [1.547154, 4.505217, 45.010604], [4.451152, 4.362928, 28.459347], [4.415361, 4.410858, 36.406808], [4.367329, 4.491049, 44.442819], [5.384709, 5.661684, 22.828004], [5.491147, 5.760047, 30.767322], [5.476148, 5.879115, 38.742096], [5.560371, 6.085111, 46.682062], [3.327522, 2.816596, 30.763175], [3.349852, 2.937115, 38.742096], [3.295979, 3.103672, 46.770053], [-0.037726, 0.063067, 24.785947], [0.0, 0.0, 32.761013], [-0.008454, -0.00695, 40.725126], [2.963314, 2.950993, 24.775843], [2.942, 2.942, 32.761013], [2.951315, 2.933731, 40.729449], [2.877047, 2.935047, 0.099408], [0.000664, 0.027993, 28.772357], [0.0, 0.0, 36.748401], [0.005877, -0.016998, 44.71042], [2.939625, 2.959388, 28.763819], [2.942, 2.942, 36.748401], [2.949157, 2.927847, 44.735731], [3.047326, 5.989425, 26.814412], [3.051338, 5.877772, 34.754707], [3.016026, 5.673277, 42.727264], [5.802392, 3.124933, 26.774232], [5.774662, 2.935772, 34.754707], [5.798262, 2.749091, 42.71921], [2.845289, 0.109924, 22.837522], [2.843928, 0.156596, 30.760971], [2.832662, 0.006228, 38.742096], [2.90761, -0.187362, 46.652883], [0.103705, 3.098793, 30.759181], [0.109338, 2.948228, 38.742096], [0.046301, 2.718027, 46.643011]]}}, "run_times": ["r²SCAN relaxation of a strained layer in the DFT code, 4 runs (20 atoms): 40 to 79 s each on 16 vCPUs (AMD EPYC, Intel Xeon).", "r²SCAN bands and permittivity of a strained layer in the DFT code, 2 runs (20 atoms): 165 to 175 s each on 16 vCPUs (Intel Xeon).", "r²SCAN, HSE06, dielectric-dependent hybrid and spin–orbit levels of a strained layer in the DFT code, 2 runs (20 atoms): 152 to 189 s each on 16 vCPUs (AMD EPYC, Intel Xeon).", "r²SCAN relaxation of the superlattice (120 atoms): 710 s on 16 vCPUs (Intel Xeon)."]}